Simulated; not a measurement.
{"reaction": "ReCp(CO)2(PH3) → ReCp(CO)(PH3) + CO", "what": "Loss of CO from dicarbonyl(cyclopentadienyl)(phosphine)rhenium as a neutral molecule, in the gas", "ligands": {"Cp": "cyclopentadienyl", "CO": "carbonyl", "PH3": "phosphine"}, "about": "Each species is calculated as one uncharged molecule in vacuum, in its lowest form found, whatever its form in a real solid, liquid or vapour. Molecules are chosen to fill series, and some have never been made.", "series": ["Loss of CO from ReCp(CO)2Z (Z neutral) as a neutral molecule, in the gas"], "method": {"program": "The DFT code, in Gaussian basis sets, with all electrons and scalar relativity (X2C).", "structures": "Shapes, conformers and spins were searched with the learned potential OrbMol-v2. The lowest few of each spin were then relaxed in PBE0-D3(BJ), which also gave the harmonic vibrations. That used x2c-TZVPPall on C and H, and the energies' basis on other atoms.", "energies": "Single points on those structures, each with a search for lower electronic states, in x2c-TZVPPall (quadruple zeta from K on) with added diffuse functions, and with no counterpoise correction. Open shells are unrestricted, and so is a singlet where that lowers it. Each species has the spin that is lowest in ωB97M-V, which is the main method. ωB97M(2) is a double hybrid. Its second-order term can fail badly for a partly filled d shell, above all in the first row.", "CCSD(T)": "On restricted Hartree–Fock orbitals, in x2c-TZVPPall, plus MP2's change on going to x2c-QZVPPall with added diffuse functions. Hf to Hg instead have cc-pwCVTZ-PP and cc-pwCVQZ-PP, with core potentials. The valence is correlated, with any shells just under it, and the rest is frozen. It isn't extrapolated to a complete basis.", "thermal_terms": "An ideal gas at 1 bar, of rigid rotors with PBE0-D3(BJ)'s unscaled harmonic vibrations. The entropy of modes under about 100 cm⁻¹ is damped by Grimme's formula. Only one conformer counts, so entropies and free energies of floppy molecules are rough. All the methods share these terms, and the spin–orbit shift.", "charges_and_bond_orders": "Intrinsic charges and spin populations come from the DFT code's own form of intrinsic atomic orbitals, and bond orders are Wiberg–Mayer indices in similar orbitals.", "spin_orbit_coupling": "Its shift is that of self-consistent two-component PBE0, in a triple-zeta basis with spin–orbit core potentials on heavy atoms. A light degenerate radical has its first-order lowering instead, and a free F, Cl or Br atom has its hydride's shift plus that lowering (an atom's from the DFT code's built-in PBE atom)."}, "check_against_measurements": "This reaction counts as unchecked, as the check had too few cases like it. On 25 measured binding enthalpies of neutral ligands (mostly CO on transition metals, and amines and ethers on group 13), ωB97M-V is off by a mean of 13 kJ/mol (12%), and misses the marks that were set beforehand.", "check_of_the_search": "Of 139 random reactions that were searched again, with 2.5 times the effort and other random starts, 0 of 263 species and 2 of 32 saddles came out over 4 kJ/mol lower. The largest fall in a barrier was 41 kJ/mol (13%). The reaction enthalpies moved by a mean of 0.1 kJ/mol (0.04%). That leaves out 1 whose repeat hadn't ended.", "doubts": ["Some of these results are doubtful; see the notes after them."], "products_less_reactants": {"enthalpy_at_298_K_kJ_per_mol": {"ωB97M-V": 283.9, "PBE0-D3(BJ)": 314.2, "r²SCAN-D4": 321.4, "ωB97M(2)": 298.8, "CCSD(T)": 285.6}, "agreement": "The 5 values agree on its sign. They span 38 kJ/mol, or 13% of ωB97M-V's.", "its_parts_kJ_per_mol": {"ωB97M-V electronic energy": 298.0, "spin–orbit shift": -4.9, "PBE0-D3(BJ) zero-point energy": -11.9, "heating to 298 K": 2.8}, "PBE0-D3(BJ)_entropy_at_298_K_J_per_mol_K": 158, "ωB97M-V_Gibbs_energy_at_1_bar_kJ_per_mol": {"298 K": 237, "500 K": 203, "700 K": 170}, "D3(BJ)_dispersion's_part_of_PBE0's_value_kJ_per_mol": 10.8}, "the_broken_bond_in_PBE0-D3(BJ)": {"ligand": "CO", "distances_Å": {"Re–C": 1.895}, "bond_order": 1.23, "relaxed_force_constant_N_per_m": 412, "ligand's_intrinsic_charge_e": -0.18, "ligand's_Bader_charge_e": -0.38, "electronic_energy_to_part_the_unrelaxed_fragments_kJ_per_mol": 358, "their_relaxation_afterwards_kJ_per_mol": {"the rest": -24, "the ligand": -6}}, "ceilings_on_the_rate": {"method": "A rough ceiling, as no path was searched: the equilibrium constant, times the rate at which the two products would rejoin if every collision of hard spheres 5 Å across did so, and at most kT/h. A barrier to rejoining, a change of spin or the need to line up makes the real rate lower, perhaps by powers of ten. It's the forward rate alone, in the high-pressure limit, so a small molecule at a reactor's pressure can be far slower, and a surface far faster. The rates aren't checked against measurements, and an error of 10 kJ/mol changes one 8-fold at 300 °C. The methods share their entropies, whose error can be tenfold too, and isn't in the spread.", "200 °C": {"log10_of_the_rate_per_s": {"ωB97M-V": -13.1, "PBE0-D3(BJ)": -16.4, "r²SCAN-D4": -17.2, "ωB97M(2)": -14.7, "CCSD(T)": -13.3}, "spread_across_methods_in_powers_of_ten": 4.1, "in_ωB97M-V": {"set_by": "the products' parting", "ΔH_kJ_per_mol": 283, "log10_of_the_prefactor_of_exp(−ΔH/RT)_per_s": 18.2}}, "300 °C": {"log10_of_the_rate_per_s": {"ωB97M-V": -7.6, "PBE0-D3(BJ)": -10.3, "r²SCAN-D4": -11.0, "ωB97M(2)": -8.9, "CCSD(T)": -7.7}, "spread_across_methods_in_powers_of_ten": 3.4, "in_ωB97M-V": {"set_by": "the products' parting", "ΔH_kJ_per_mol": 283, "log10_of_the_prefactor_of_exp(−ΔH/RT)_per_s": 18.2}}, "400 °C": {"log10_of_the_rate_per_s": {"ωB97M-V": -3.7, "PBE0-D3(BJ)": -6.1, "r²SCAN-D4": -6.6, "ωB97M(2)": -4.9, "CCSD(T)": -3.9}, "spread_across_methods_in_powers_of_ten": 2.9, "in_ωB97M-V": {"set_by": "the products' parting", "ΔH_kJ_per_mol": 282, "log10_of_the_prefactor_of_exp(−ΔH/RT)_per_s": 18.1}}}, "species": [{"species": "ReCp(CO)2(PH3)", "name": "dicarbonyl(cyclopentadienyl)(phosphine)rhenium", "formula": "C7H8O2PRe", "spin": "singlet", "spins_tried": ["singlet", "triplet", "quintet"], "starts_relaxed": {"by the learned potential": 38, "by DFT, until clearly higher": 7}, "in_PBE0-D3(BJ)": {"bonds_to_the_centre": [{"ligand": "Cp", "count": 1, "binds": "by 5 of its 5 possible donor atoms", "distances_Å": {"Re–C": [2.271, 2.276, 2.303, 2.303, 2.305]}, "sum_of_those_bonds'_orders": 1.29, "ligand's_intrinsic_charge_e": -0.31}, {"ligand": "CO", "count": 2, "distances_Å": {"Re–C": 1.895}, "bond_order": 1.23, "relaxed_force_constant_N_per_m": 412, "ligand's_intrinsic_charge_e": -0.18}, {"ligand": "PH3", "count": 1, "distances_Å": {"Re–P": 2.298}, "bond_order": 0.75, "relaxed_force_constant_N_per_m": 236, "ligand's_intrinsic_charge_e": 0.26}], "angles_degrees": {"C–Re–C": [89], "C–Re–Cp": [126, 127], "C–Re–P": [88, 89], "Cp–Re–P": [125]}, "centre's_charge_e": {"intrinsic": 0.4, "Bader": 1.01}, "dipole_moment_D": 4.4, "highest_filled_level_eV": -6.14, "orbital_gap_eV": 5.6, "zero_point_energy_kJ_per_mol": 342.9, "entropy_at_298_K_J_per_mol_K": 455, "strongest_harmonic_infrared_bands_[cm⁻¹,km/mol]": [[1074, 217], [2005, 1190], [2059, 958], [2407, 88], [2431, 92]], "atoms_Å": "Re 0.000 0.000 0.000; C -0.613 1.266 1.783; C -0.518 -0.083 2.214; C 0.846 -0.487 2.088; C 1.574 0.609 1.567; C 0.684 1.706 1.389; H -1.512 1.862 1.774; H -1.326 -0.684 2.598; H 1.250 -1.452 2.349; H 2.634 0.620 1.365; H 0.946 2.692 1.043; C -1.232 0.779 -1.211; O -1.995 1.283 -1.915; C -0.644 -1.713 -0.492; O -1.042 -2.769 -0.738; P 1.518 -0.117 -1.721; H 2.345 1.000 -1.996; H 2.554 -1.082 -1.706; H 1.089 -0.347 -3.047"}}, {"species": "ReCp(CO)(PH3)", "name": "carbonyl(cyclopentadienyl)(phosphine)rhenium", "formula": "C6H8OPRe", "spin": "singlet", "spins_tried": ["singlet", "triplet", "quintet"], "electronic_energies_of_other_low_spins_over_this_one_kJ_per_mol": {"triplet": {"ωB97M-V": 19.3, "PBE0-D3(BJ)": 20.0, "r²SCAN-D4": 15.4, "ωB97M(2)": 36.0}}, "starts_relaxed": {"by the learned potential": 58, "by DFT, until clearly higher": 9}, "in_PBE0-D3(BJ)": {"bonds_to_the_centre": [{"ligand": "Cp", "count": 1, "binds": "by 5 of its 5 possible donor atoms", "distances_Å": {"Re–C": [2.159, 2.16, 2.256, 2.264, 2.269]}, "sum_of_those_bonds'_orders": 1.94, "ligand's_intrinsic_charge_e": -0.28}, {"ligand": "CO", "count": 1, "distances_Å": {"Re–C": 1.89}, "bond_order": 1.33, "relaxed_force_constant_N_per_m": 390, "ligand's_intrinsic_charge_e": -0.23}, {"ligand": "PH3", "count": 1, "distances_Å": {"Re–P": 2.288}, "bond_order": 0.79, "relaxed_force_constant_N_per_m": 227, "ligand's_intrinsic_charge_e": 0.18}], "angles_degrees": {"C–Re–Cp": [124], "C–Re–P": [93], "Cp–Re–P": [125]}, "centre's_charge_e": {"intrinsic": 0.34, "Bader": 0.83}, "dipole_moment_D": 3.32, "highest_filled_level_eV": -5.47, "orbital_gap_eV": 3.24, "zero_point_energy_kJ_per_mol": 317.6, "entropy_at_298_K_J_per_mol_K": 415, "strongest_harmonic_infrared_bands_[cm⁻¹,km/mol]": [[1064, 224], [1996, 1258], [2332, 132], [2389, 45], [2408, 143]], "atoms_Å": "Re 0.000 0.000 0.000; C 1.790 1.296 0.494; C 0.882 1.150 1.600; C -0.365 1.746 1.218; C -0.239 2.240 -0.119; C 1.074 1.919 -0.557; H 2.823 0.989 0.467; H 1.123 0.769 2.580; H -1.233 1.840 1.851; H -0.990 2.766 -0.685; H 1.466 2.120 -1.544; C -1.793 -0.570 0.182; O -2.906 -0.828 0.382; P 0.820 -1.995 0.762; H 1.973 -1.953 1.585; H 0.041 -2.837 1.590; H 1.288 -3.039 -0.089"}}, {"species": "CO", "name": "carbon monoxide", "formula": "CO", "smiles": "[C-]#[O+]", "spin": "singlet"}], "notes_on_the_results": {"doubts": ["In ωB97M-V the triplet of ReCp(CO)(PH3) is only 19 kJ/mol higher, which is too little to be sure of its spin."]}, "run_times": ["search over shapes, conformers and spins, with the learned potential OrbMol-v2, 3 runs (2 to 19 atoms): 11 to 237 s each on 4 vCPUs (AMD EPYC, Intel Xeon).", "PBE0-D3(BJ) relaxations and vibrations, in the DFT code, 2 runs (17 to 19 atoms): 1,787 to 3,722 s each on 8 vCPUs (AMD EPYC).", "single points in four functionals, with PBE0's charges and bond orders, in the DFT code, 3 runs (17 to 19 atoms): 396 to 1,283 s each on 8 vCPUs (AMD EPYC, Intel Xeon).", "PBE0-D3(BJ) relaxations and vibrations, in the DFT code (2 atoms): 6 s on 4 vCPUs (AMD EPYC).", "single points in four functionals, with PBE0's charges and bond orders, in the DFT code (2 atoms): 9 s on 4 vCPUs (AMD EPYC).", "PBE0 single points without and with spin–orbit coupling, in the DFT code, 2 runs (17 to 19 atoms): 26 to 44 s each on 8 vCPUs (AMD EPYC).", "CCSD(T) in a triple-zeta basis, and MP2 in a quadruple-zeta one, in the DFT code (19 atoms): 33 s on one H200.", "CCSD(T) in a triple-zeta basis, and MP2 in a quadruple-zeta one, in the DFT code (17 atoms): 565 s on 32 vCPUs (AMD EPYC).", "PBE0 single points without and with spin–orbit coupling, in the DFT code (2 atoms): 3 s on 4 vCPUs (AMD EPYC).", "CCSD(T) in a triple-zeta basis, and MP2 in a quadruple-zeta one, in the DFT code (2 atoms): 3 s on 4 vCPUs (AMD EPYC).", "PBE0-D3(BJ) single points of the two unrelaxed fragments, in the DFT code (17 atoms): 125 s on 8 vCPUs (AMD EPYC)."]}